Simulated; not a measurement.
{"formula": "Ag2RuF8", "space_group": "C2/m", "property": "relaxed structure and formation energy", "method": {"name": "r²SCAN", "program": "dft", "known_error": "On oxides and halides in our tests, it missed measured formation enthalpies by 0.07 eV per atom and volumes by 1% on average. Its competing phases and elements may have used one too. Put on one zero, their energies agreed within 0.13 meV per atom in nine of ten, but about one magnetic run in fifty ended in another state."}, "notes": ["A learned potential took the relaxation's first steps, and DFT finished it. No distortion of lower symmetry was looked for, except any that an order of spins or orbitals brings, so the crystal may be unstable against one.", "The hull is built from a list of measured and predicted phases of these elements, in the same method. Most of those were relaxed by a learned potential and then loosely by DFT, which in a few left the potential's cell as it was.", "In our tests the cohesive energies of 22 transition metals missed by 0.4 eV per atom on average, and a compound carries its elements' errors in proportion.", "The states at the Fermi level are averaged over about 0.1 eV.", "A label such as F1 counts that element's sites, in the structure's order.", "The formation energy is relative to fcc Ag, hcp Ru and F₂ molecules.", "Our list of phases has no other structure of this formula, so none was compared.", "Without a U, r²SCAN can turn an insulating oxide or halide with moments into a metal.", "The calculation leaves out spin–orbit coupling, which is strong on Ru, and can change or remove the moments, and with them the order and any gap.", "r²SCAN can give a metal moments that are too large, or that the real one lacks, and can choose the wrong order."], "caution": "Some of these results are doubtful; see the notes after them.", "structure": {"cell": {"a": 9.942, "b": 7.578, "c": 4.384, "beta": 91.17}, "sites": [["Ag", "4i", 0.3758, 0, 0.2441], ["Ru", "2a", 0, 0, 0], ["F", "4i", 0.1488, 0, 0.271], ["F", "4i", 0.395, 0, 0.7448], ["F", "8j", 0.0859, 0.1765, 0.7785]], "relaxed_in": "r²SCAN", "before_relaxation": {"source": "a calculated one from the Alexandria database", "space_group": "C2/m", "cell": {"a": 10.053, "b": 7.781, "c": 4.465, "beta": 90.63}, "sites": [["Ag", "4i", 0.375, 0, 0.2421], ["Ru", "2a", 0, 0, 0], ["F", "4i", 0.1496, 0, 0.2693], ["F", "4i", 0.3971, 0, 0.7426], ["F", "8j", 0.0872, 0.1751, 0.7791]]}}, "values": {"formation_energy_eV_per_atom": -1.665, "energy_above_hull_meV_per_atom": 42, "cohesive_energy_eV_per_atom": 3.4, "band_gap_eV": 0.0, "states_at_fermi_level_per_eV_per_atom": 0.1, "unenhanced_sommerfeld_coefficient_mJ_per_K2_per_mol_of_atoms": 0.23, "density_g_per_cm3": 4.72, "volume_Å3_per_atom": 15.01, "magnetic_order": "antiferromagnetic", "kind_of_order_is_decided_in_this_method": false, "net_moment_μB_per_formula_unit": 0.0, "dimensions_of_bonding": 3, "is_polar": false, "nearest_neighbours_Å": {"Ru–F": 1.87, "Ag–F": 2.2}, "neighbours": {"Ag": "6 F at 2.20 to 2.48 Å [AgF₆ octahedron, uneven bonds, angles 81 to 99°]", "Ru": "6 F (4 at 1.87 and 2 at 1.88 Å) [RuF₆ octahedron]", "F1": "1 Ru at 1.88 Å and 1 Ag at 2.26 Å (Ru–F–Ag 138°)", "F2": "3 Ag (2 at 2.20 and 1 at 2.28 Å)", "F3": "1 Ru at 1.87 Å and 1 Ag at 2.48 Å (Ru–F–Ag 143°)"}, "shortest_distances_of_other_pairs_Å": {"Ag–Ag": 3.3, "Ag–Ru": 3.87}, "lowest_mixture_of_other_formulas": [{"formula": "AgRuF6", "space_group": "R-3", "share_of_atoms": 0.727, "formation_energy_eV_per_atom": -1.849, "structure_is_from": "Alexandria"}, {"formula": "AgF2", "space_group": "Pbca", "share_of_atoms": 0.273, "formation_energy_eV_per_atom": -1.328, "structure_is_from": "the Materials Project"}], "energy_above_that_mixture_meV_per_atom": 42}, "notes_on_the_results": {"notes": ["Through its 6 F, Ag shares edges with 2 Ag, and corners with 2 Ag (Ag–F–Ag 170°) and 3 Ru. Through its 6 F, Ru shares corners with 6 Ag.", "The magnetic order is undecided, since the lowest states are too close to rank with confidence."]}, "run_times": {"relaxation_and_ground_state": ["The learned potential PET-MAD, first guess at the structure, which DFT may not use (11 atoms): 19 s on 4 vCPUs (AMD EPYC).", "r²SCAN single point, 2 runs (11 atoms): 9 s (192 k-points, light settings) and 15 s (72 k-points, spin-polarised) on 4 vCPUs (AMD EPYC).", "r²SCAN single point, 18 runs (spin-polarised, light settings): from 7 s (11 atoms, 192 k-points) to 23 s (22 atoms, 128 k-points) on 16 vCPUs (AMD EPYC), summing to 4.2 min.", "r²SCAN relaxation, 4 runs (spin-polarised): from 18 s (11 atoms, 224 k-points, 4 steps) to 36 s (22 atoms, 270 k-points, 4 steps) on 16 vCPUs (AMD EPYC), summing to 1.7 min.", "r²SCAN single point (22 atoms, 98 k-points, spin-polarised, light settings): 24 s on 16 vCPUs (AMD EPYC).", "r²SCAN single point with band energies (22 atoms, 270 k-points, bands at 232 k-points, spin-polarised): 60 s on 16 vCPUs (AMD EPYC).", "Together these used 2.0 vCPU-hours."]}}